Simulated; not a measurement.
{"formula": "K2NbOF5", "space_group": "I4", "property": "spin–orbit splittings at the band edges", "method": {"name": "r²SCAN with spin–orbit coupling", "program": "dft", "known_error": "In our tests on 11 semiconductors with no atom heavier than tellurium, r²SCAN's split-off energies were typically 5% under the measured ones (in Carrier and Wei, arXiv:cond-mat/0403409), while its gaps are usually too narrow, and its spin splittings have had only one test against measurement (Sakano et al., arXiv:1205.3005)."}, "notes": ["The bands, and so the gap, were made self-consistent with spin–orbit coupling, with no atom moved.", "Coordinates of k are in the reciprocal axes of the conventional cell.", "The remaining notes are on the crystal's structure and ground state.", "In a wide-gap oxide of Ti, V, Nb, Ta, Mo or W, the gap in r²SCAN is typically 0 to 15% below the measured edge of absorption, by our tests."], "values": {"r²SCAN_gap_without_the_coupling_eV": 5.2, "r²SCAN_gap_with_the_coupling_eV": 5.2, "valence_top_at": "near k = (0.21, 0.37, 0)", "conduction_bottom_at": "zone-boundary point k = (0, 0, 1)", "valence_spin_splitting_meV": 2, "conduction_spin_splitting_meV": 0, "conduction_spin_splitting_coefficient_α_eV_Å": "under 0.05"}, "structure": {"cell": {"a": 5.787, "c": 9.37}, "sites": [["K", "4b", 0, 0.5, 0], ["Nb", "2a", 0, 0, 0.2375], ["O", "2a", 0, 0, 0.0494], ["F", "2a", 0, 0, 0.4614], ["F", "8c", 0.1532, 0.7027, 0.2591]], "relaxed_in": "r²SCAN", "starting_structure": "a calculated one from the Alexandria database"}, "ground_state": {"method": "r²SCAN", "program": "dft", "energy_above_hull_meV_per_atom": 48, "magnetic_order": "none"}, "notes_on_the_results": {"notes": ["Without the coupling, neither edge is a threefold level that lies clear of the other bands, so no split-off energy is given.", "Spins at the valence edge: the band's two branches lie 2.3 meV apart. The edge is a valley away from the k-points at which time reversal makes them meet, so it has no linear coefficient.", "Spins at the conduction edge: the band's two branches lie within 1 meV of each other. Near the zone-boundary point k = (0, 0, 1) they have no splitting that is linear in k, or one with a coefficient under 0.05 eV Å. The fit gives about 0.006, which is too small to be resolved here.", "The remaining notes are on the crystal's structure and ground state.", "The crystal's relaxation began in space group P1 with 9 atoms in the primitive cell, and ended within 0.03 Å of the higher symmetry of space group I4."]}, "run_times": {"this_property": ["r²SCAN+SOC single point with band energies (9 atoms, 4×4×4 k-mesh, with a search for the band edges over many further k-points): 49 s on 16 vCPUs (Intel Xeon)."]}}